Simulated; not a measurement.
{"formula": "CuNiPdO4", "space_group": "Imma", "property": "orbital make-up of the electronic states", "method": {"name": "r²SCAN+U (U = 3 eV on Cu and 2.4 eV on Ni), with Löwdin's projections of the states", "program": "our DFT code", "known_error": "In our tests on eleven compounds of Cr to Ni, VASP's U, which acts on other orbitals than our DFT code's, gave the d states 1 to 9 points more of the valence edge, in one made the lowest empty state another band's, and moved the d states' centre up by up to 0.4 eV and the anion's p down by up to 0.6 in the five where those were compared, while another choice of orbitals often changes a share by 10 to 60% of itself."}, "notes": ["Our DFT code projects the states on free atoms' orbitals, made orthogonal by Löwdin's method, and our own script averages over energy, so counts and shares are approximate.", "A shell's centre is the mean energy of the middle 80% of its filled states, over all its element's atoms, and its marks are the means around their 10% and 90% points. Its count includes its share of the bonds, so a formally empty shell has one too.", "What a shell has below the lowest energy that is counted, as in the 2s bands of N, O and F, is left out, so its count can be short.", "Energies are from the valence-band top, and states are counted down to −12 eV. A shell may have gaps between its marks, so its centre is a mean and needn't be a level. Weight in a distant band can pull a mark far out, and the centre too.", "The U lowers the filled states of the shell that it acts on and raises the empty ones, so these figures depend on its size.", "The shares of the highest filled and the lowest empty state are means over any states that are degenerate with them. Those within 0.3 eV can differ, since a flatter band nearby can outweigh that state.", "The rest of the states lies in shells that aren't named, such as most elements' outer s, or in no orbital, as between the atoms. Most metals' empty p shells aren't projected on, so their neighbours' counts and shares take in part of that weight.", "The remaining notes are on the crystal's structure and ground state.", "In our tests on ten oxides and oxychlorides of divalent Cu, the gap in r²SCAN with a U missed measured ones by 0.4 eV on average, and was from 1.0 too narrow to 0.4 too wide.", "r²SCAN+U can choose the wrong magnetic order, or give one to a crystal that really has none.", "Where Cu is beyond divalent, the gap and the moments can be false: r²SCAN with a U gave both to LaCuO₃, whose films are paramagnetic metals (Wang et al., arXiv:2504.07369, 2025)."], "caution": "The crystal's structure or ground state is in some doubt; see the notes after the results.", "structure": {"cell": {"a": 5.859, "b": 5.893, "c": 8.71}, "sites": [["Cu", "4e", 0, 0.25, 0.6455], ["Ni", "4c", 0.25, 0.25, 0.25], ["Pd", "4a", 0, 0, 0], ["O", "8h", 0, 0.0124, 0.2295], ["O", "8i", 0.233, 0.25, 0.0125]], "relaxed_in": "r²SCAN+U (U = 3 eV on Cu and 2.4 eV on Ni)", "starting_structure": "a calculated one from the Alexandria database"}, "values": {"filled_shells": {"Cu 3d": {"electrons_per_atom": 9.2, "centre_eV": -3.91, "lower_mark_eV": -6.2, "upper_mark_eV": -1.8}, "Ni 3d": {"electrons_per_atom": 8.2, "centre_eV": -3.14, "lower_mark_eV": -6.0, "upper_mark_eV": -1.4}, "Pd 4d": {"electrons_per_atom": 7.9, "centre_eV": -4.58, "lower_mark_eV": -7.1, "upper_mark_eV": -1.8}, "O 2p": {"electrons_per_atom": 5.0, "centre_eV": -4.17, "lower_mark_eV": -6.9, "upper_mark_eV": -1.3}}, "shares_within_0.3_eV_of_the_valence_band_top_percent": {"O 2p": 66, "Ni 3d": 19, "Cu 3d": 6, "Pd 4d": 6, "the rest": 2}, "shares_within_0.3_eV_of_the_conduction_band_bottom_percent": {"Cu 3d": 54, "O 2p": 30, "Pd 4d": 7, "Ni 3d": 4, "the rest": 4}, "shares_of_the_highest_filled_state_percent": {"O 2p": 70, "Ni 3d": 21, "Pd 4d": 5, "Cu 3d": 4, "the rest": 1}, "shares_of_the_lowest_empty_state_percent": {"Cu 3d": 54, "O 2p": 28, "Pd 4d": 9, "Ni 3d": 4, "the rest": 5}}, "ground_state": {"method": "r²SCAN+U", "program": "our DFT code", "energy_above_hull_meV_per_atom": 25, "magnetic_order": "antiferromagnetic", "kind_of_order_is_decided_in_this_method": false}, "notes_on_the_results": {"notes": ["The remaining notes are on the crystal's structure and ground state.", "The magnetic order is undecided, since the lowest states are too close to rank with confidence.", "The electrons with a U may settle in several states, and this is the lowest that a search found in this cell."]}, "run_times": {"this_property": ["Our DFT code, r²SCAN+U single point with density of states (28 atoms, 144 k-points, 700-point k-mesh for the density of states, spin-polarised): 3.1 min on 16 vCPUs (AMD EPYC)."]}}